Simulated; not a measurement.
{"material": "WRh₃ on c-BN(001)", "family": "contacts to nitride semiconductors", "design": {"semiconductor": "c-BN", "face": "(001)", "contact": "WRh3"}, "name": "WRh₃ on c-BN(001)", "semiconductor": "c-BN", "semiconductor_face": "(001)", "contact": "WRh3", "contact_structure": "relaxed from COD 1523678", "contact_space_group": "P6_3/mmc", "spin": "none, so any magnetic order is left out", "terminating_element": null, "segregated_element": null, "method": "Periodic cells of alternating semiconductor and contact, each with two interfaces and its own orientation of the contact, which takes the strain. The learned potential PET-MAD chose each cell's endings and arrangement. Our DFT code then relaxed all but the semiconductor's middle in r²SCAN (PAW, 480 eV). A barrier joins r²SCAN's Fermi level to the bulk's HSE06 band edges through the electrostatic potential in that middle, with spin–orbit coupling in the valence edge. It and the interface energy are means of the cell's two interfaces. The interface energy is against the bulk semiconductor and the strained contact, whose strain energy is the learned potential's, at the chemical potentials given, which are in the middle of any range that is left free, and against the pure element for any added atoms. That with no reservoir has each cell at the potentials that favour it least, of those that the two crystals allow. A relaxation has settled once its forces are under 0.12 eV/Å and the next step promises under 0.03 eV, or once they are under 0.35 eV/Å and two steps have gained under 0.03 eV.", "check_against_measurements": {"summary": "This method failed its comparison with measurements on such contacts. Against published electron barriers of 13 contacts on GaN and AlN, it was 1.16 eV off (root mean square), though studies of n-type and p-type layers differ by more than that among themselves. Within one study, the difference between two contacts was 1.00 eV off, which is worse than the 0.42 eV of predicting none. AlGaN₂, BN, most compounds and interface energies are unchecked. That comparison came before the search was made to favour stoichiometric faces, and a rerun of most of its cases was still worse than predicting none. The calculated gaps of GaN and AlN are 3.15 and 5.61 eV, against a measured 3.43 (Liu et al., MRS Proceedings) and 6.02 (Physical Review B 82, 075208, 2010). So these values are this method's, and aren't known to be a real contact's.", "properties": {}}, "notes": ["with one cell, the barrier is that of the arrangement found, and another search could give a different one", "every interface is clean and at 0 K; the search lets the outer 3 to 4 Å of each crystal mix, which for a reactive metal can take up most or all of the contact, as that may be only 11 Å thick", "the search is short and can miss the lowest arrangement, and the barriers have no image lowering or band bending", "the k-mesh is shifted to leave out the zone's centre, so states at a band's very edge aren't sampled; a negative barrier means that the Fermi level lies in the band, and its size is rough", "VASP supplied the band edges' small steps from the k-mesh to the true extrema, and the spin–orbit shift", "in choosing the cells, any more or less N than a stoichiometric face has was priced at whichever end of the semiconductor's range of chemical potentials favours it least"], "electron_barrier_eV": 3.28, "hole_barrier_eV": 2.5, "hse06_band_gap_eV": 5.78, "interface_energy_J_per_m2": 4.52, "interface_energy_with_no_reservoir_J_per_m2": 4.52, "values_are": "means over the cells", "cells_without_a_result": 0, "barrier_standard_error_eV": 0.27, "barrier_standard_error_is": "from the 0.27 eV by which such a contact's cells usually scatter", "chemical_potentials_against_the_elements_eV": {"B": -1.32, "N": -1.32, "W": -0.56, "Rh": -0.19}, "cells": [{"contact_face": "(20-21)", "contact_strains_percent": [3.4, -6.5], "area_angstrom2": 52.2, "formula": "B80N80Rh42W14", "electron_barrier_eV": 3.28, "hole_barrier_eV": 2.5, "interface_energy_J_per_m2": 4.52, "rough_electron_barriers_at_the_semiconductors_upper_and_lower_faces_from_the_field_in_its_middle_eV": [3.5, 3.06], "k_mesh": [6, 4, 1], "largest_force_eV_per_angstrom": 0.214, "relaxation_settled": true, "thickest_mixed_layer_angstrom": 0.0, "contact_atoms": 56, "contact_atoms_over_3.6_angstrom_from_the_semiconductors": 40, "structure_from_the_learned_potential": {"lattice_angstrom": [[-5.11, 0.0, 0.0], [-2.555, -10.22, 0.0], [-0.472, -1.284, 33.584]], "species": ["W", "Rh", "Rh", "Rh", "Rh", "W", "Rh", "Rh", "W", "Rh", "Rh", "Rh", "W", "Rh", "Rh", "Rh", "N", "N", "N", "N", "B", "B", "B", "B", "B", "B", "B", "B", "N", "N", "N", "N", "N", "N", "N", "N", "B", "B", "B", "B", "B", "B", "B", "B", "N", "N", "N", "N", "N", "N", "N", "N", "B", "B", "B", "B", "B", "B", "B", "B", "N", "N", "N", "N", "N", "N", "N", "N", "B", "B", "B", "B", "B", "B", "B", "B", "N", "N", "N", "N", "N", "N", "N", "N", "B", "B", "B", "B", "B", "B", "B", "B", "N", "N", "N", "N", "N", "N", "N", "N", "B", "B", "B", "B", "B", "B", "B", "B", "N", "N", "N", "N", "N", "N", "N", "N", "B", "B", "B", "B", "B", "B", "B", "B", "N", "N", "N", "N", "N", "N", "N", "N", "B", "B", "B", "B", "B", "B", "B", "B", "N", "N", "N", "N", "N", "N", "N", "N", "B", "B", "B", "B", "B", "B", "B", "B", "N", "N", "N", "N", "N", "N", "N", "N", "B", "B", "B", "B", "B", "B", "B", "B", "N", "N", "N", "N", "Rh", "Rh", "Rh", "W", "Rh", "Rh", "Rh", "W", "Rh", "Rh", "W", "Rh", "Rh", "Rh", "Rh", "W", "W", "Rh", "Rh", "Rh", "Rh", "Rh", "Rh", "W", "W", "Rh", "Rh", "Rh", "Rh", "Rh", "Rh", "W", "W", "Rh", "Rh", "Rh", "Rh", "Rh", "Rh", "W"], "cartesian_positions_angstrom": [[-2.565, -4.316, -13.523], [-5.114, -4.268, -13.704], [-6.393, -9.482, -13.496], [-3.872, -9.484, -13.475], [-6.419, -6.677, -13.331], [-5.126, -1.541, -13.298], [-2.609, -1.656, -13.29], [-3.876, -6.628, -13.287], [-2.556, -8.315, -11.666], [-1.26, -2.988, -11.548], [-5.113, -7.972, -11.391], [-3.793, -3.178, -11.402], [-5.332, -5.35, -11.366], [-2.638, -5.898, -10.879], [-5.095, -0.732, -10.73], [-2.548, -0.813, -10.622], [-5.173, -3.898, -9.89], [-5.066, -6.531, -9.819], [-2.554, -9.059, -9.827], [-5.103, -9.162, -9.79], [-3.954, -3.822, -9.028], [-6.375, -6.413, -9.045], [-1.29, -1.21, -9.017], [-3.806, -1.208, -9.014], [-6.386, -8.989, -8.986], [-3.827, -8.988, -8.98], [-3.836, -6.42, -8.995], [-1.141, -3.82, -8.923], [-3.834, -2.533, -8.179], [-1.297, -2.532, -8.168], [-1.295, -5.106, -8.131], [-3.822, -5.101, -8.142], [-6.403, -7.668, -8.109], [-3.802, -7.674, -8.098], [-3.841, -0.015, -8.039], [-1.269, -0.016, -8.034], [-2.558, -2.545, -7.214], [-2.562, -5.105, -7.216], [-5.107, -2.538, -7.208], [-5.104, -7.663, -7.216], [-2.55, -7.674, -7.198], [-5.102, -5.114, -7.196], [-2.56, -0.003, -7.162], [-5.104, -0.01, -7.155], [-2.554, -3.827, -6.325], [-5.107, -3.824, -6.328], [-5.102, -6.386, -6.316], [-2.549, -6.381, -6.315], [-2.562, -1.286, -6.303], [-5.113, -1.299, -6.292], [-5.114, -8.932, -6.301], [-2.548, -8.941, -6.289], [-1.276, -3.824, -5.409], [-3.827, -3.826, -5.405], [-6.384, -6.381, -5.406], [-3.822, -6.382, -5.406], [-3.829, -8.937, -5.403], [-1.288, -1.287, -5.396], [-3.828, -1.292, -5.394], [-6.387, -8.931, -5.393], [-1.274, -5.1, -4.513], [-3.827, -5.105, -4.511], [-1.275, -0.001, -4.506], [-1.28, -2.558, -4.506], [-3.833, -0.003, -4.508], [-6.393, -7.654, -4.502], [-3.836, -2.561, -4.503], [-3.83, -7.66, -4.506], [-5.108, -10.222, -3.605], [-5.112, -7.659, -3.609], [-5.106, -5.108, -3.605], [-2.553, -10.22, -3.6], [-2.554, -7.661, -3.6], [-2.549, -5.107, -3.602], [-2.556, -2.56, -3.604], [-5.112, -2.56, -3.603], [-5.11, -8.942, -2.71], [-5.11, -6.387, -2.71], [-5.11, -3.832, -2.71], [-2.555, -8.942, -2.71], [-2.555, -6.387, -2.71], [-2.555, -3.832, -2.71], [-2.555, -1.278, -2.71], [-5.11, -1.278, -2.71], [-1.278, -1.278, -1.807], [-3.832, -8.942, -1.807], [-3.832, -6.387, -1.807], [-3.832, -1.278, -1.807], [-6.387, -8.942, -1.807], [-6.387, -6.387, -1.807], [-1.278, -3.832, -1.807], [-3.832, -3.832, -1.807], [-1.278, 0.0, -0.903], [-3.832, -7.665, -0.903], [-3.832, -5.11, -0.903], [-3.832, 0.0, -0.903], [-6.387, -7.665, -0.903], [-6.387, -5.11, -0.903], [-1.278, -2.555, -0.903], [-3.832, -2.555, -0.903], [-5.11, -2.555, 0.0], [0.0, 0.0, 0.0], [-2.555, -7.665, 0.0], [-2.555, -2.555, 0.0], [-2.555, 0.0, 0.0], [-5.11, -7.665, 0.0], [-5.11, -5.11, 0.0], [-2.555, -5.11, 0.0], [-5.11, -1.278, 0.903], [-2.555, -8.942, 0.903], [-2.555, -6.387, 0.903], [-2.555, -1.278, 0.903], [-5.11, -8.942, 0.903], [-5.11, -6.387, 0.903], [-5.11, -3.832, 0.903], [-2.555, -3.832, 0.903], [-3.832, -3.832, 1.807], [-3.832, -1.278, 1.807], [-6.387, -8.942, 1.807], [-1.278, -3.832, 1.807], [-1.278, -1.278, 1.807], [-3.832, -8.942, 1.807], [-3.832, -6.387, 1.807], [-6.387, -6.387, 1.807], [-3.832, -2.555, 2.71], [-3.832, 0.0, 2.71], [-6.387, -7.665, 2.71], [-1.278, -2.555, 2.71], [-1.278, 0.0, 2.71], [-3.832, -7.665, 2.71], [-3.832, -5.11, 2.71], [-6.387, -5.11, 2.71], [-2.559, -5.11, 3.606], [-2.551, -2.556, 3.616], [-2.556, 0.002, 3.615], [-5.106, -5.107, 3.608], [-5.111, -2.555, 3.614], [0.004, -0.006, 3.614], [-2.554, -7.669, 3.605], [-5.111, -7.666, 3.603], [-2.554, -3.837, 4.505], [-2.556, -6.39, 4.497], [-2.55, -8.952, 4.505], [-5.118, -6.387, 4.507], [-5.106, -8.934, 4.51], [-2.549, -1.272, 4.519], [-5.109, -1.287, 4.524], [-5.115, -3.831, 4.526], [-3.82, -8.937, 5.395], [-3.829, -6.387, 5.389], [-6.402, -6.381, 5.398], [-6.388, -8.94, 5.405], [-3.819, -1.284, 5.415], [-3.811, -3.832, 5.41], [-1.301, -3.845, 5.418], [-1.279, -1.277, 5.422], [-3.826, -5.11, 6.278], [-3.813, -7.683, 6.283], [-6.408, -7.636, 6.294], [-1.299, -2.586, 6.308], [-3.822, -0.016, 6.319], [-3.83, -10.186, 6.317], [-3.798, -2.546, 6.328], [-1.313, -5.122, 6.347], [-5.105, -7.659, 7.178], [-5.104, -2.579, 7.194], [-2.562, -7.584, 7.202], [-5.096, -5.113, 7.209], [-5.103, -0.048, 7.208], [-2.606, -5.233, 7.23], [-5.097, -10.149, 7.226], [-2.536, -2.532, 7.26], [-5.244, -1.301, 7.963], [-4.932, -6.4, 7.997], [-5.261, -8.913, 8.015], [-5.044, -3.841, 8.054], [-7.121, -8.816, 8.962], [-1.914, -1.284, 9.026], [-2.982, -3.852, 9.033], [-3.256, -6.464, 9.162], [-4.374, -1.264, 9.693], [-5.945, -6.469, 9.752], [-4.506, -8.825, 9.84], [-5.633, -3.66, 9.916], [-4.332, -5.184, 11.471], [-2.954, -7.592, 11.675], [-3.058, -10.268, 11.501], [-1.856, -5.053, 11.617], [-3.094, -0.084, 11.691], [-1.802, -2.372, 11.783], [-4.312, -2.475, 11.964], [-5.541, -7.586, 12.003], [-5.633, -4.034, 13.613], [-6.89, -9.101, 13.69], [-4.29, -9.098, 13.699], [-3.06, -3.984, 13.718], [-0.515, -1.272, 13.957], [-4.31, -6.38, 13.966], [-1.787, -6.377, 13.997], [-3.058, -1.239, 14.066], [-5.598, -7.942, 15.76], [-4.348, -2.81, 15.785], [-1.768, -2.827, 15.784], [-3.044, -7.936, 15.803], [-5.596, -5.2, 16.063], [-1.765, -0.09, 16.115], [-4.344, -0.095, 16.116], [-3.047, -5.184, 16.12], [-3.054, -1.677, 17.851], [-4.33, -6.772, 17.867], [-1.764, -6.765, 17.857], [-0.504, -1.637, 17.916], [-5.61, -9.167, 18.201], [-1.768, -4.035, 18.194], [-4.329, -4.02, 18.173], [-3.066, -9.152, 18.254]]}, "structure_relaxed_in_r2scan": {"lattice_angstrom": [[-5.11, 0.0, 0.0], [-2.555, -10.22, 0.0], [-0.448, -1.246, 33.627]], "species": ["W", "Rh", "Rh", "Rh", "Rh", "W", "Rh", "Rh", "W", "Rh", "Rh", "Rh", "W", "Rh", "Rh", "Rh", "N", "N", "N", "N", "B", "B", "B", "B", "B", "B", "B", "B", "N", "N", "N", "N", "N", "N", "N", "N", "B", "B", "B", "B", "B", "B", "B", "B", "N", "N", "N", "N", "N", "N", "N", "N", "B", "B", "B", "B", "B", "B", "B", "B", "N", "N", "N", "N", "N", "N", "N", "N", "B", "B", "B", "B", "B", "B", "B", "B", "N", "N", "N", "N", "N", "N", "N", "N", "B", "B", "B", "B", "B", "B", "B", "B", "N", "N", "N", "N", "N", "N", "N", "N", "B", "B", "B", "B", "B", "B", "B", "B", "N", "N", "N", "N", "N", "N", "N", "N", "B", "B", "B", "B", "B", "B", "B", "B", "N", "N", "N", "N", "N", "N", "N", "N", "B", "B", "B", "B", "B", "B", "B", "B", "N", "N", "N", "N", "N", "N", "N", "N", "B", "B", "B", "B", "B", "B", "B", "B", "N", "N", "N", "N", "N", "N", "N", "N", "B", "B", "B", "B", "B", "B", "B", "B", "N", "N", "N", "N", "Rh", "Rh", "Rh", "W", "Rh", "Rh", "Rh", "W", "Rh", "Rh", "W", "Rh", "Rh", "Rh", "Rh", "W", "W", "Rh", "Rh", "Rh", "Rh", "Rh", "Rh", "W", "W", "Rh", "Rh", "Rh", "Rh", "Rh", "Rh", "W", "W", "Rh", "Rh", "Rh", "Rh", "Rh", "Rh", "W"], "cartesian_positions_angstrom": [[-2.582, -4.342, -13.453], [-5.132, -4.339, -13.773], [-6.416, -9.503, -13.462], [-3.88, -9.531, -13.448], [-6.413, -6.72, -13.368], [-5.154, -1.615, -13.352], [-2.653, -1.692, -13.336], [-3.865, -6.702, -13.362], [-2.571, -8.312, -11.662], [-1.229, -2.996, -11.574], [-5.124, -7.95, -11.394], [-3.751, -3.161, -11.274], [-5.204, -5.332, -11.388], [-2.594, -5.963, -10.938], [-5.063, -0.761, -10.741], [-2.522, -0.778, -10.652], [-5.197, -3.884, -9.92], [-5.101, -6.516, -9.839], [-2.549, -9.088, -9.84], [-5.104, -9.157, -9.81], [-3.945, -3.812, -9.032], [-6.404, -6.416, -9.078], [-1.3, -1.216, -9.04], [-3.79, -1.22, -9.033], [-6.383, -8.999, -8.998], [-3.828, -8.999, -8.998], [-3.817, -6.415, -9.062], [-1.134, -3.819, -8.916], [-3.838, -2.536, -8.171], [-1.291, -2.536, -8.164], [-1.297, -5.102, -8.144], [-3.827, -5.097, -8.166], [-6.41, -7.674, -8.134], [-3.807, -7.677, -8.129], [-3.836, -0.024, -8.056], [-1.265, -0.025, -8.058], [-2.564, -2.55, -7.23], [-2.566, -5.104, -7.242], [-5.105, -2.527, -7.215], [-5.109, -7.667, -7.247], [-2.554, -7.678, -7.227], [-5.103, -5.115, -7.223], [-2.552, -0.01, -7.187], [-5.108, -0.012, -7.182], [-2.56, -3.829, -6.335], [-5.11, -3.823, -6.34], [-5.113, -6.385, -6.335], [-2.559, -6.38, -6.334], [-2.556, -1.293, -6.306], [-5.109, -1.289, -6.293], [-5.11, -8.938, -6.312], [-2.552, -8.945, -6.3], [-1.28, -3.832, -5.422], [-3.834, -3.832, -5.419], [-6.394, -6.385, -5.427], [-3.832, -6.386, -5.427], [-3.832, -8.938, -5.414], [-1.281, -1.29, -5.401], [-3.828, -1.288, -5.4], [-6.386, -8.938, -5.411], [-1.277, -5.108, -4.522], [-3.834, -5.109, -4.521], [-1.28, -0.003, -4.513], [-1.279, -2.565, -4.51], [-3.83, -0.003, -4.511], [-6.386, -7.658, -4.514], [-3.832, -2.563, -4.508], [-3.835, -7.659, -4.516], [-5.109, -10.22, -3.609], [-5.11, -7.662, -3.611], [-5.11, -5.109, -3.613], [-2.555, -10.22, -3.611], [-2.556, -7.662, -3.614], [-2.556, -5.11, -3.614], [-2.555, -2.558, -3.606], [-5.111, -2.559, -3.607], [-5.11, -8.942, -2.71], [-5.11, -6.387, -2.71], [-5.11, -3.832, -2.71], [-2.555, -8.942, -2.71], [-2.555, -6.387, -2.71], [-2.555, -3.832, -2.71], [-2.555, -1.278, -2.71], [-5.11, -1.278, -2.71], [-1.278, -1.278, -1.807], [-3.832, -8.942, -1.807], [-3.832, -6.387, -1.807], [-3.832, -1.278, -1.807], [-6.387, -8.942, -1.807], [-6.387, -6.387, -1.807], [-1.278, -3.832, -1.807], [-3.832, -3.832, -1.807], [-1.278, 0.0, -0.903], [-3.832, -7.665, -0.903], [-3.832, -5.11, -0.903], [-3.832, 0.0, -0.903], [-6.387, -7.665, -0.903], [-6.387, -5.11, -0.903], [-1.278, -2.555, -0.903], [-3.832, -2.555, -0.903], [-5.11, -2.555, 0.0], [0.0, 0.0, 0.0], [-2.555, -7.665, 0.0], [-2.555, -2.555, 0.0], [-2.555, 0.0, 0.0], [-5.11, -7.665, 0.0], [-5.11, -5.11, 0.0], [-2.555, -5.11, 0.0], [-5.11, -1.278, 0.903], [-2.555, -8.942, 0.903], [-2.555, -6.387, 0.903], [-2.555, -1.278, 0.903], [-5.11, -8.942, 0.903], [-5.11, -6.387, 0.903], [-5.11, -3.832, 0.903], [-2.555, -3.832, 0.903], [-3.832, -3.832, 1.807], [-3.832, -1.278, 1.807], [-6.387, -8.942, 1.807], [-1.278, -3.832, 1.807], [-1.278, -1.278, 1.807], [-3.832, -8.942, 1.807], [-3.832, -6.387, 1.807], [-6.387, -6.387, 1.807], [-3.832, -2.555, 2.71], [-3.832, 0.0, 2.71], [-6.387, -7.665, 2.71], [-1.278, -2.555, 2.71], [-1.278, 0.0, 2.71], [-3.832, -7.665, 2.71], [-3.832, -5.11, 2.71], [-6.387, -5.11, 2.71], [-2.555, -5.112, 3.606], [-2.552, -2.549, 3.612], [-2.556, 0.005, 3.616], [-5.11, -5.112, 3.615], [-5.113, -2.553, 3.622], [0.001, -0.0, 3.616], [-2.552, -7.669, 3.608], [-5.114, -7.665, 3.612], [-2.551, -3.832, 4.5], [-2.554, -6.39, 4.498], [-2.551, -8.948, 4.515], [-5.113, -6.388, 4.511], [-5.116, -8.937, 4.519], [-2.552, -1.27, 4.52], [-5.112, -1.278, 4.529], [-5.11, -3.833, 4.52], [-3.828, -8.935, 5.411], [-3.829, -6.384, 5.393], [-6.394, -6.374, 5.409], [-6.394, -8.937, 5.43], [-3.823, -1.286, 5.426], [-3.811, -3.834, 5.41], [-1.295, -3.844, 5.425], [-1.285, -1.28, 5.433], [-3.818, -5.108, 6.282], [-3.819, -7.673, 6.292], [-6.402, -7.63, 6.309], [-1.298, -2.587, 6.327], [-3.831, -0.02, 6.333], [-3.836, -10.184, 6.332], [-3.801, -2.552, 6.335], [-1.296, -5.117, 6.356], [-5.105, -7.65, 7.197], [-5.102, -2.585, 7.205], [-2.559, -7.535, 7.197], [-5.079, -5.111, 7.216], [-5.112, -0.064, 7.208], [-2.592, -5.234, 7.225], [-5.111, -10.156, 7.245], [-2.541, -2.541, 7.271], [-5.253, -1.303, 7.982], [-4.924, -6.393, 8.018], [-5.29, -8.912, 8.039], [-5.017, -3.842, 8.055], [-7.162, -8.818, 9.011], [-1.909, -1.307, 9.064], [-3.031, -3.878, 9.071], [-3.235, -6.459, 9.154], [-4.372, -1.292, 9.684], [-5.908, -6.491, 9.76], [-4.532, -8.856, 9.851], [-5.629, -3.771, 9.918], [-4.336, -5.297, 11.554], [-2.956, -7.672, 11.668], [-3.027, -10.309, 11.477], [-1.857, -5.11, 11.641], [-3.07, -0.198, 11.731], [-1.775, -2.45, 11.73], [-4.286, -2.592, 11.925], [-5.542, -7.653, 12.028], [-5.637, -4.049, 13.603], [-6.883, -9.151, 13.688], [-4.289, -9.143, 13.716], [-3.055, -4.045, 13.771], [-0.501, -1.32, 13.937], [-4.302, -6.451, 14.009], [-1.777, -6.448, 14.006], [-3.048, -1.312, 14.079], [-5.589, -7.978, 15.797], [-4.331, -2.842, 15.813], [-1.756, -2.845, 15.81], [-3.034, -7.987, 15.813], [-5.6, -5.226, 16.08], [-1.75, -0.136, 16.112], [-4.327, -0.134, 16.094], [-3.045, -5.233, 16.136], [-3.044, -1.689, 17.909], [-4.321, -6.804, 17.863], [-1.765, -6.786, 17.864], [-0.489, -1.653, 17.919], [-5.601, -9.235, 18.224], [-1.767, -4.053, 18.204], [-4.321, -4.043, 18.188], [-3.048, -9.176, 18.275]]}}], "run_times": ["structure search with the learned potential PET-MAD (216 atoms): 1,128 s on 16 vCPUs (AMD EPYC).", "r²SCAN relaxation in our DFT code (216 atoms): 972 s on 16 vCPUs (AMD EPYC).", "r²SCAN single point in our DFT code (216 atoms): 1,821 s on 16 vCPUs (AMD EPYC)."]}